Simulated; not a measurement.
{"material": "K₀.₅Ag₀.₅Nb₀.₅Sb₀.₅O₃/KNbO₃ on SrTiO₃(001)", "family": "junctions of perovskite oxides", "design": {"substrate": "SrTiO3", "face": "001", "first": "K0.5Ag0.5Nb0.5Sb0.5O3", "second": "KNbO3"}, "junction": "K₀.₅Ag₀.₅Nb₀.₅Sb₀.₅O₃/KNbO₃ on SrTiO₃(001)", "structure": "perovskite", "substrate": "SrTiO₃", "face": "(001)", "method": {"program": "dft", "version": "0.2.0 for most permittivities and relaxations of superlattices", "settings": "PAW at 520 eV. Each layer is relaxed in r²SCAN as a strained bulk crystal. Its band edges are those of a dielectric-dependent hybrid, which is PBE0 with its share of exact exchange set once to the inverse of the layer's electronic permittivity in r²SCAN. r²SCAN adds the shifts from a finer k-mesh and from spin–orbit coupling. The potentials at the atoms of an r²SCAN superlattice line up the two layers, whose middles are held while the interfaces relax, and the barriers are the mean of its two interfaces'."}, "check_against_measurements": {"summary": "The barrier for holes was compared with five measured junctions (Schafranek et al., 2011; Treske et al., 2015; Baniecki et al., 2017; Kim et al., 2019; Hoffmann et al., 2026), which are too few for a verdict. Two of the five are photoemission values that their authors think 0.3 and 0.4 eV too small, and two more junctions were left out since laboratories disagree. Its mean error was 0.58 eV in a value, more than the measured values' mean size of 0.34 eV, and 0.43 eV in a change between two junctions, which beats predicting no change (0.73 eV) only through one of the five. Two barriers calculated as 1.1 eV were measured as 0.16 and 0.30 eV, and one calculated as −0.54 eV as 0.15 eV. HSE06, which hadn't been chosen beforehand, did better on the same five, with 0.37 eV in a value and 0.16 eV in a change. The barrier for electrons did worse than predicting no change, with a mean error of 1.2 eV on six junctions, whose values were derived from valence offsets and gaps, or from tunnelling fits that their authors call underestimates (Kim et al., 2017 and 2019; Cho et al., 2021). Alloys and the gaps are unchecked.", "properties": {"barrier for holes": {"bar": "missed, with too few cases, an error in a change of 0.43 eV, against a bar of 0.35 and 0.73 for predicting no change, and an error in a value of 0.58 eV, against a bar of 0.17", "least_change_taken_as_resolved": "0.75 eV"}}, "failed": {"barrier for electrons": "an error in a change of 0.83 eV, against a bar of 0.13 and 0.27 for predicting no change"}}, "warnings": "An alloy is one small ordered cell, the interfaces are undoped, and the atoms don't vibrate. Whether a layer could be grown, or would relax its strain, separate or take another structure, is untested. Each bulk layer keeps a centre of inversion, so a ferroelectric is calculated unpolarised. The superlattice's free planes can polarise. In five junctions with a titanate, barring their moves in the plane changed the r²SCAN line-up by up to 0.05 eV. Relaxed in the DFT code's r²SCAN, eleven alloys' lattice constants lay from 0.1% below to 0.8% above the interpolated ones, so an alloy's strains can be out by that much. Two B cations in equal amounts are in rock-salt order, whose gap may be far from a random alloy's. The layers share an AO plane at one interface and a BO₂ plane at the other, and the barriers are the mean of the two. Those planes leave no charge even where the cations' valences differ, so any electron gas is left out.", "definitions": "The barrier for electrons is the second layer's conduction edge less the first's, and that for holes is the first's valence edge less the second's. Of the four methods, the last is the result, and the only one that the check against measurements speaks of. The substrate only sets the lattice in the plane. Strain is positive under tension, against a lattice that in an alloy is interpolated linearly between calculated ones.", "barriers_from_the_first_layer_into_the_second_eV": {"r²SCAN": {"electrons": -0.95, "holes": 0.308}, "HSE06": {"electrons": -1.007, "holes": 0.121}, "dielectric-dependent hybrid": {"electrons": -1.057, "holes": -0.006}, "that hybrid with spin–orbit coupling": {"electrons": -1.099, "holes": 0.035}}, "calculated_alignment": "between straddling and staggered, as one barrier is under 0.1 eV", "layers": [{"material": "K₀.₅Ag₀.₅Nb₀.₅Sb₀.₅O₃", "is_an_ordered_model_of_an_alloy": true, "strains_along_the_cell_vectors_in_the_plane_percent": [-1.07, -1.07], "principal_strains_in_the_plane_percent": [-1.07, -1.07], "strain_along_the_growth_percent": 0.71, "mean_bonds_A": {"Nb–O": 1.977, "Sb–O": 1.972}, "mean_B_O_B_angles_degrees": {"in the plane": 168.4, "across the plane": 169.5}, "electronic_permittivity_r2scan": 4.88, "share_of_exact_exchange": 0.205, "orbitals_of_the_edges_r2scan": {"valence": {"O 2p": 0.439, "Ag 4d": 0.558}, "conduction": {"O 2s": 0.181, "O 2p": 0.125, "Nb 4d": 0.396, "Sb 5s": 0.291}}, "gap_eV": {"r²SCAN": 2.644, "HSE06": 3.781, "dielectric-dependent hybrid": 4.092, "that hybrid with spin–orbit coupling": 4.047}, "structure_before_relaxing_A": {"symbols": ["O", "O", "O", "O", "O", "O", "O", "O", "O", "O", "O", "O", "Nb", "Sb", "Sb", "Nb", "K", "Ag", "K", "Ag"], "cell": [[5.524, 0.0, 0.0], [0.0, 5.524, 0.0], [0.0, 0.0, 7.947347]], "positions": [[1.2429, 1.5191, -0.198708], [4.0049, 1.2429, 0.198708], [1.5191, 4.2811, -0.198708], [4.2811, 4.0049, 0.198708], [0.276166, 0.0, 1.986837], [2.485834, 2.762, 1.986837], [1.2429, 1.5191, 4.172382], [4.0049, 1.2429, 3.774966], [1.5191, 4.2811, 4.172382], [4.2811, 4.0049, 3.774966], [-0.276166, 0.0, 5.96051], [3.038166, 2.762, 5.96051], [0.0, 0.0, 0.0], [2.762, 2.762, 0.0], [0.0, 0.0, 3.973674], [2.762, 2.762, 3.973674], [2.762, 0.0, 1.986837], [0.0, 2.762, 1.986837], [2.762, 0.0, 5.96051], [0.0, 2.762, 5.96051]]}, "structure_after_relaxing_A": {"symbols": ["O", "O", "O", "O", "O", "O", "O", "O", "O", "O", "O", "O", "Nb", "Sb", "Sb", "Nb", "K", "Ag", "K", "Ag"], "cell": [[5.524, 0.0, 0.0], [0.0, 5.524, 0.0], [-0.00081, -0.001012, 7.951964]], "positions": [[1.27332, 1.493542, 7.764522], [4.033566, 1.272394, -0.000751], [1.489624, 4.250594, 7.952715], [4.24987, 4.029446, 0.187442], [0.094324, 0.156627, 1.991504], [2.604756, 2.667359, 1.984563], [1.267035, 1.48737, 4.163334], [4.034026, 1.27108, 3.975076], [1.489164, 4.251908, 3.976888], [4.256155, 4.035619, 3.78863], [5.428866, -0.157639, 5.96046], [2.918434, 2.85563, 5.967401], [-0.0, -0.0, 0.0], [2.762, 2.762, 0.0], [-0.000405, -0.000506, 3.975982], [2.761595, 2.761494, 3.975982], [2.780803, -0.019243, 1.988053], [0.013779, 2.747723, 1.988208], [2.742387, 0.018231, 5.963911], [-0.014589, 2.775266, 5.963756]]}}, {"material": "KNbO₃", "is_an_ordered_model_of_an_alloy": false, "strains_along_the_cell_vectors_in_the_plane_percent": [-2.26, -2.26], "principal_strains_in_the_plane_percent": [-2.26, -2.26], "strain_along_the_growth_percent": 0.91, "mean_bonds_A": {"Nb–O": 1.974}, "mean_B_O_B_angles_degrees": {"in the plane": 179.7, "across the plane": 179.9}, "electronic_permittivity_r2scan": 5.63, "share_of_exact_exchange": 0.178, "orbitals_of_the_edges_r2scan": {"valence": {"O 2p": 0.999}, "conduction": {"Nb 4d": 1.0}}, "gap_eV": {"r²SCAN": 2.002, "HSE06": 2.894, "dielectric-dependent hybrid": 3.028, "that hybrid with spin–orbit coupling": 2.983}, "structure_before_relaxing_A": {"symbols": ["O", "O", "O", "O", "O", "O", "O", "O", "O", "O", "O", "O", "Nb", "Nb", "Nb", "Nb", "K", "K", "K", "K"], "cell": [[5.524, 0.0, 0.0], [0.0, 5.524, 0.0], [0.0, 0.0, 8.102603]], "positions": [[1.2429, 1.5191, -0.202594], [4.0049, 1.2429, 0.202594], [1.5191, 4.2811, -0.202594], [4.2811, 4.0049, 0.202594], [0.276161, 0.0, 2.025651], [2.485839, 2.762, 2.025651], [1.2429, 1.5191, 4.253895], [4.0049, 1.2429, 3.848708], [1.5191, 4.2811, 4.253895], [4.2811, 4.0049, 3.848708], [-0.276161, 0.0, 6.076952], [3.038161, 2.762, 6.076952], [0.0, 0.0, 0.0], [2.762, 2.762, 0.0], [0.0, 0.0, 4.051302], [2.762, 2.762, 4.051302], [2.762, 0.0, 2.025651], [0.0, 2.762, 2.025651], [2.762, 0.0, 6.076952], [0.0, 2.762, 6.076952]]}, "structure_after_relaxing_A": {"symbols": ["O", "O", "O", "O", "O", "O", "O", "O", "O", "O", "O", "O", "Nb", "Nb", "Nb", "Nb", "K", "K", "K", "K"], "cell": [[5.524, 0.0, 0.0], [0.0, 5.524, 0.0], [0.0, 0.0, 8.064634]], "positions": [[1.378053, 1.383935, 8.0637], [4.140053, 1.378065, 0.000934], [1.383947, 4.145935, 8.0637], [4.145947, 4.140065, 0.000934], [0.001094, 0.00026, 2.016159], [2.760906, 2.76226, 2.016159], [1.378053, 1.383935, 4.033251], [4.140053, 1.378065, 4.031383], [1.383947, 4.145935, 4.033251], [4.145947, 4.140065, 4.031383], [5.522906, -0.00026, 6.048476], [2.763094, 2.76174, 6.048476], [0.0, -0.0, 0.0], [2.762, 2.762, 0.0], [0.0, -0.0, 4.032317], [2.762, 2.762, 4.032317], [2.762119, 2.6e-05, 2.016159], [-0.000119, 2.762026, 2.016159], [2.761881, -2.6e-05, 6.048476], [0.000119, 2.761974, 6.048476]]}}], "superlattice": {"thicknesses_A": {"K₀.₅Ag₀.₅Nb₀.₅Sb₀.₅O₃": 21.9, "KNbO₃": 26.2}, "atoms_held": [1, 3, 6, 8, 11, 14, 17, 20, 23, 26, 29, 31, 34, 36, 39, 42, 45, 48, 51, 53, 56, 59, 63, 66, 70, 73, 76, 79, 82, 85, 89, 92, 95, 98, 102, 105, 108, 111, 115, 118], "structure_before_relaxing_A": {"symbols": ["O", "O", "O", "O", "O", "O", "O", "O", "O", "O", "O", "O", "O", "O", "O", "O", "O", "O", "O", "O", "O", "O", "O", "O", "O", "O", "O", "O", "O", "O", "O", "O", "O", "Nb", "Nb", "Nb", "Sb", "Sb", "Sb", "Sb", "Sb", "Nb", "Nb", "Nb", "K", "K", "K", "Ag", "Ag", "Ag", "K", "K", "Ag", "Ag", "Ag", "O", "O", "O", "O", "O", "O", "O", "O", "O", "O", "O", "O", "O", "O", "O", "O", "O", "O", "O", "O", "O", "O", "O", "O", "O", "O", "O", "O", "O", "O", "O", "O", "O", "O", "O", "O", "O", "O", "O", "Nb", "Nb", "Nb", "Nb", "Nb", "Nb", "Nb", "Nb", "Nb", "Nb", "Nb", "Nb", "Nb", "K", "K", "K", "K", "K", "K", "K", "K", "K", "K", "K", "K", "K"], "cell": [[5.524, 0.0, 0.0], [0.0, 5.524, 0.0], [-0.002228, -0.002783, 48.077962]], "positions": [[1.271902, 1.491771, 47.89052], [1.27332, 1.493542, 7.764522], [1.27251, 1.49253, 15.716486], [4.032756, 1.271382, 7.951213], [4.031946, 1.27037, 15.903177], [1.490434, 4.251606, 0.000751], [1.489624, 4.250594, 7.952715], [1.488814, 4.249582, 15.904679], [4.24906, 4.028434, 8.139406], [4.24825, 4.027422, 16.09137], [0.094324, 0.156627, 1.991504], [0.093514, 0.155615, 9.943468], [0.092704, 0.154603, 17.895432], [2.604756, 2.667359, 1.984563], [2.603946, 2.666347, 9.936527], [2.603136, 2.665335, 17.888491], [1.267035, 1.48737, 4.163334], [1.266225, 1.486358, 12.115298], [1.265415, 1.485346, 20.067262], [4.034026, 1.27108, 3.975076], [4.033216, 1.270068, 11.92704], [4.032406, 1.269056, 19.879004], [1.489164, 4.251908, 3.976888], [1.488354, 4.250896, 11.928852], [1.487544, 4.249884, 19.880816], [4.256155, 4.035619, 3.78863], [4.255345, 4.034607, 11.740594], [4.254535, 4.033595, 19.692558], [5.428866, 5.366361, 5.96046], [5.428056, 5.365349, 13.912424], [2.918434, 2.85563, 5.967401], [2.917624, 2.854618, 13.919365], [2.916814, 2.853606, 21.871329], [0.0, -0.0, -0.0], [5.52319, 5.522988, 7.951964], [5.52238, 5.521976, 15.903928], [2.76119, 2.760988, 7.951964], [2.76038, 2.759976, 15.903928], [5.523595, 5.523494, 3.975982], [5.522785, 5.522482, 11.927946], [5.521975, 5.52147, 19.87991], [2.761595, 2.761494, 3.975982], [2.760785, 2.760482, 11.927946], [2.759975, 2.75947, 19.87991], [2.780803, 5.504757, 1.988053], [2.779993, 5.503745, 9.940017], [2.779183, 5.502733, 17.891981], [0.013779, 2.747723, 1.988208], [0.012969, 2.746711, 9.940172], [0.012159, 2.745699, 17.892136], [2.742387, 0.018231, 5.963911], [2.741577, 0.017219, 13.915875], [5.509411, 2.775266, 5.963756], [5.508601, 2.774254, 13.91572], [5.507791, 2.773242, 21.867684], [1.375826, 1.381152, 23.883125], [1.375826, 1.381152, 31.947759], [1.375826, 1.381152, 40.012393], [4.137826, 1.375282, 23.884993], [4.137826, 1.375282, 31.949627], [4.137825, 1.375282, 40.014261], [4.140053, 1.378065, 0.000934], [1.38172, 4.143152, 23.883125], [1.38172, 4.143152, 31.947759], [1.38172, 4.143152, 40.012393], [4.143719, 4.137282, 23.884993], [4.143719, 4.137282, 31.949627], [4.143719, 4.137282, 40.014261], [4.145947, 4.140065, 0.000934], [-0.001133, 5.521477, 25.900218], [-0.001133, 5.521477, 33.964852], [-0.001133, 5.521477, 42.029486], [2.758678, 2.759477, 25.900218], [2.758678, 2.759477, 33.964852], [2.758678, 2.759477, 42.029486], [1.375826, 1.381152, 27.91731], [1.375825, 1.381152, 35.981944], [1.375825, 1.381152, 44.046578], [4.137826, 1.375282, 27.915442], [4.137826, 1.375282, 35.980076], [4.137826, 1.375282, 44.04471], [1.38172, 4.143152, 27.91731], [1.38172, 4.143152, 35.981944], [1.381719, 4.143152, 44.046578], [4.143719, 4.137282, 27.915442], [4.143719, 4.137282, 35.980076], [4.143719, 4.137282, 44.04471], [5.520678, 5.520957, 21.867901], [5.520678, 5.520957, 29.932535], [5.520678, 5.520957, 37.997169], [5.520678, 5.520957, 46.061803], [2.760866, 2.758957, 29.932535], [2.760866, 2.758957, 37.997169], [2.760866, 2.758957, 46.061803], [5.521773, 5.521217, 23.884059], [5.521773, 5.521217, 31.948693], [5.521772, 5.521217, 40.013327], [2.759772, 2.759217, 23.884059], [2.759772, 2.759217, 31.948693], [2.759772, 2.759217, 40.013327], [2.762, 2.762, -0.0], [5.521772, 5.521217, 27.916376], [5.521773, 5.521217, 35.98101], [5.521773, 5.521217, 44.045644], [2.759772, 2.759217, 27.916376], [2.759772, 2.759217, 35.98101], [2.759772, 2.759217, 44.045644], [2.759891, 5.521243, 25.900218], [2.759891, 5.521243, 33.964852], [2.759891, 5.521243, 42.029486], [5.521654, 2.759243, 25.900218], [5.521654, 2.759243, 33.964852], [5.521654, 2.759243, 42.029486], [2.759653, 5.521191, 21.867901], [2.759653, 5.521191, 29.932535], [2.759653, 5.521191, 37.997169], [2.759653, 5.521191, 46.061803], [5.521892, 2.759191, 29.932535], [5.521892, 2.759191, 37.997169], [-0.002108, 2.759191, 46.061803]]}, "structure_after_relaxing_A": {"symbols": ["O", "O", "O", "O", "O", "O", "O", "O", "O", "O", "O", "O", "O", "O", "O", "O", "O", "O", "O", "O", "O", "O", "O", "O", "O", "O", "O", "O", "O", "O", "O", "O", "O", "Nb", "Nb", "Nb", "Sb", "Sb", "Sb", "Sb", "Sb", "Nb", "Nb", "Nb", "K", "K", "K", "Ag", "Ag", "Ag", "K", "K", "Ag", "Ag", "Ag", "O", "O", "O", "O", "O", "O", "O", "O", "O", "O", "O", "O", "O", "O", "O", "O", "O", "O", "O", "O", "O", "O", "O", "O", "O", "O", "O", "O", "O", "O", "O", "O", "O", "O", "O", "O", "O", "O", "O", "Nb", "Nb", "Nb", "Nb", "Nb", "Nb", "Nb", "Nb", "Nb", "Nb", "Nb", "Nb", "Nb", "K", "K", "K", "K", "K", "K", "K", "K", "K", "K", "K", "K", "K"], "cell": [[5.524, 0.0, 0.0], [0.0, 5.524, 0.0], [-0.002228, -0.002783, 48.077962]], "positions": [[1.382277, 1.394793, 47.995112], [1.27332, 1.493542, 7.764522], [1.270575, 1.49358, 15.724442], [4.032756, 1.271382, 7.951213], [4.031445, 1.268471, 15.902356], [1.469751, 4.196582, -0.02587], [1.489624, 4.250594, 7.952715], [1.490641, 4.251846, 15.905586], [4.24906, 4.028434, 8.139406], [4.251221, 4.024804, 16.085887], [0.069905, 0.131391, 2.001387], [0.093514, 0.155615, 9.943468], [0.079527, 0.141973, 17.90376], [2.664602, 2.692965, 2.007635], [2.603946, 2.666347, 9.936527], [2.616915, 2.672953, 17.88224], [1.261542, 1.499062, 4.152264], [1.266225, 1.486358, 12.115298], [1.252255, 1.502379, 20.045261], [4.020288, 1.259998, 3.990652], [4.033216, 1.270068, 11.92704], [4.021022, 1.265947, 19.896698], [1.503356, 4.253899, 3.979377], [1.488354, 4.250896, 11.928852], [1.499341, 4.263578, 19.887035], [4.268538, 4.016124, 3.817897], [4.255345, 4.034607, 11.740594], [4.26284, 4.024113, 19.73813], [5.437231, 5.371795, 5.958834], [5.428056, 5.365349, 13.912424], [2.916568, 2.856998, 5.985951], [2.917624, 2.854618, 13.919365], [2.846949, 2.821875, 21.87829], [-0.042449, -0.000664, -0.057313], [5.52319, 5.522988, 7.951964], [5.521386, 5.520774, 15.907524], [2.76119, 2.760988, 7.951964], [2.760695, 2.760135, 15.901212], [5.524441, 5.521408, 3.964519], [5.522785, 5.522482, 11.927946], [5.521517, 5.523991, 19.895888], [2.76792, 2.762656, 4.019904], [2.760785, 2.760482, 11.927946], [2.753354, 2.758428, 19.873583], [2.773172, 5.509828, 1.972456], [2.779993, 5.503745, 9.940017], [2.779732, 5.503046, 17.895602], [-0.005737, 2.736469, 1.977333], [0.012969, 2.746711, 9.940172], [0.008495, 2.746559, 17.896812], [2.741907, 0.017761, 5.970944], [2.741577, 0.017219, 13.915875], [5.51767, 2.777798, 5.966388], [5.508601, 2.774254, 13.91572], [5.515653, 2.768936, 21.8938], [1.27216, 1.484994, 23.791733], [1.375826, 1.381152, 31.947759], [1.398636, 1.360124, 40.009295], [4.058568, 1.329871, 23.907996], [4.137826, 1.375282, 31.949627], [4.173086, 1.386849, 40.013374], [4.1132, 1.341031, -0.032982], [1.422485, 4.209685, 23.917262], [1.38172, 4.143152, 31.947759], [1.399702, 4.160189, 40.012692], [4.144875, 4.130252, 23.952906], [4.143719, 4.137282, 31.949627], [4.172006, 4.133537, 40.017973], [4.235653, 4.052184, 0.093722], [0.022591, 5.550837, 25.881407], [-0.001133, 5.521477, 33.964852], [0.004069, 5.52833, 42.043126], [2.736377, 2.733906, 25.911398], [2.758678, 2.759477, 33.964852], [2.753308, 2.753762, 42.0034], [1.411586, 1.34762, 27.932439], [1.375825, 1.381152, 35.981944], [1.3511, 1.388352, 44.068319], [4.165053, 1.381076, 27.917155], [4.137826, 1.375282, 35.980076], [4.119147, 1.370893, 44.045793], [1.389399, 4.137139, 27.916212], [1.38172, 4.143152, 35.981944], [1.346002, 4.12599, 44.044338], [4.169036, 4.123416, 27.894617], [4.143719, 4.137282, 35.980076], [4.107786, 4.162056, 44.023638], [5.460439, 5.410123, 21.876396], [5.518954, 5.515855, 29.927926], [5.520678, 5.520957, 37.997169], [5.49131, 5.48763, 46.094715], [2.766235, 2.762006, 29.935534], [2.760866, 2.758957, 37.997169], [2.783976, 2.787596, 46.041574], [5.55721, 5.497985, 23.8988], [5.521773, 5.521217, 31.948693], [5.486293, 5.520204, 39.957116], [2.801151, 2.74197, 23.861448], [2.759772, 2.759217, 31.948693], [2.721087, 2.757321, 40.062224], [2.709958, 2.755943, 0.070859], [5.491478, 5.540522, 27.932015], [5.521773, 5.521217, 35.98101], [5.555692, 5.51421, 43.963486], [2.725527, 2.774987, 27.89728], [2.759772, 2.759217, 35.98101], [2.797282, 2.75624, 44.127451], [2.765322, 5.517989, 25.910791], [2.759891, 5.521243, 33.964852], [2.761768, 5.520373, 42.025844], [5.52139, 2.761357, 25.895839], [5.521654, 2.759243, 33.964852], [5.518473, 2.757878, 42.027483], [2.750363, 5.529952, 21.905115], [2.755073, 5.523738, 29.934668], [2.759653, 5.521191, 37.997169], [2.751129, 5.522798, 46.052082], [5.517295, 2.763037, 29.933384], [5.521892, 2.759191, 37.997169], [-0.00181, 2.75407, 46.066304]]}}, "run_times": ["r²SCAN relaxation of a strained layer in the DFT code, 4 runs (20 atoms): 18 to 53 s each on 16 vCPUs (AMD EPYC).", "r²SCAN bands and permittivity of a strained layer in the DFT code, 2 runs (20 atoms): 104 to 117 s each on 16 vCPUs (AMD EPYC, Intel Xeon).", "r²SCAN, HSE06, dielectric-dependent hybrid and spin–orbit levels of a strained layer in the DFT code, 2 runs (20 atoms): 104 to 207 s each on 16 vCPUs (AMD EPYC).", "r²SCAN relaxation of the superlattice (120 atoms): 539 s on 16 vCPUs (Intel Xeon)."]}